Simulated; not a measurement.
{"formula": "BaZrO3", "space_group": "Pm-3m", "property": "vacancy", "of": {"defect": "Ba vacancy", "charge": 0}, "method": {"name": "r²SCAN supercell, relaxed in a fixed cell", "program": "dft", "known_error": "In 25 pure metals the vacancy's energy was 0.3 eV from the measured one on average and up to 1.1 eV off, and five vacancies other than O's in compounds with a gap were 0.2 to 1.1 eV too low; no alloy or metallic compound was checked, and of magnetic compounds only two oxides, whose O vacancies were 0.3 and 0.9 eV too high."}, "notes": ["It is in a supercell of 60 atoms that repeats every 10.3 Å.", "In the compound the chemical potential of Ba is at most its element's, and wherever it is lower, the vacancy costs less by as much.", "Only the neutral defect was calculated, though in a crystal with a gap a charged one may cost less.", "The remaining notes are on the crystal's structure and ground state.", "The gap in r²SCAN is typically 20 to 30% too narrow, by our tests."], "caution": "Some of these results are doubtful; see the notes after them.", "values": {"formation_energy_with_its_atom_put_in_its_element_eV": 9.38, "the_same_with_no_atom_moved_eV": 10.43, "element_as": "bcc Ba (space group Im-3m)", "change_of_net_moment_muB": 1.9}, "structure": {"cell": {"a": 4.205}, "sites": [["Ba", "1a", 0, 0, 0], ["Zr", "1b", 0.5, 0.5, 0.5], ["O", "3c", 0, 0.5, 0.5]], "relaxed_in": "r²SCAN", "starting_structure": "a measured one from the Crystallography Open Database"}, "ground_state": {"method": "r²SCAN", "program": "dft", "energy_above_hull_meV_per_atom": 0, "magnetic_order": "none"}, "notes_on_the_results": {"notes": ["Relaxing moves the nearest atoms: 12 O by 0.12 Å outwards.", "The crystal's gap in r²SCAN is 3.73 eV, and the vacancy leaves 2.0 holes in the valence band or near it. Electrons or holes crowd the band of so small a cell, and an estimate of that, 0.06 eV, has been taken off the energy.", "Many real oxides, nitrides and halides trap a hole on one or two anions beside a cation's vacancy, and a functional without exact exchange tends to spread it. So such a vacancy's empty levels may lie much deeper in the gap, and nothing here shows that it is a shallow acceptor.", "A learned potential (PET-OMat) gave DFT its first guess, and found no other low minimum by pushing the atoms around this vacancy. A further starting structure for DFT had a new bond between two of the vacancy's anions. That gave no clearly lower form. Also relaxed: the same site from a starting structure with bonded anions, 0.66 eV higher (its largest move is O's 1.53 Å and its shortest new contact is O–O at 1.49 Å)."]}, "run_times": {"this_property": ["The learned potential PET-OMat, relaxations of a supercell with a vacancy (59 atoms, 1 defect position): 36 s on 16 vCPUs (AMD EPYC).", "r²SCAN relaxation in a fixed cell, 4 runs (8 k-points): from 18 s (59 atoms, 4 steps) to 47 s (59 atoms, 10 steps) on 16 vCPUs (AMD EPYC), summing to 1.8 min.", "r²SCAN single point, 8 runs (59 atoms, spin-polarised): from 20 s to 41 s (both of those: 8 k-points) on 16 vCPUs (AMD EPYC), summing to 4.0 min.", "r²SCAN single point, 2 runs (5 atoms): 4 s (96 k-points) and 4 s (324 k-points) on 4 vCPUs.", "Together these used 1.7 vCPU-hours.", "Its runs, timed or not, include those on the perfect crystal, but not any shared ones behind its element's energy."]}}